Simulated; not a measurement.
{"formula": "Ba6PtAg3", "space_group": "P2_1/c", "property": "Bader charges", "method": {"name": "r²SCAN, with Bader's analysis of the density", "program": "our DFT code", "known_error": "In our tests on over 100 crystals, our DFT code's and VASP's mean charges of an element differed by 0.01 e in the median, and by about 0.3 e at most, in perchlorates, where our DFT code's match a calculation with all the electrons."}, "notes": ["Sites are numbered by element in the order of the structure's list, and are given only where an element's atoms differ by 0.05 e or more.", "A Bader charge is not an oxidation state: in a salt it's usually smaller, and in an alloy it also counts how the atoms share the space.", "Our own script averages the atoms' charges, and gives any maximum of the density on a bond between two like atoms of a non-metal or metalloid to those atoms.", "Electrons between the atoms, as in an electride, count as an atom's unless the density has a maximum there.", "The values leave out spin–orbit coupling."], "structure": {"cell": {"a": 8.072, "b": 8.857, "c": 14.214, "beta": 122.9}, "sites": [["Ba", "4e", 0.0935, 0.0452, 0.2418], ["Ba", "4e", 0.2367, 0.6908, 0.0727], ["Ba", "4e", 0.3813, 0.1718, 0.0663], ["Pt", "2a", 0, 0, 0], ["Ag", "2d", 0.5, 0, 0.5], ["Ag", "4e", 0.3068, 0.1103, 0.757]], "relaxed_in": "r²SCAN", "starting_structure": "a calculated one from the Alexandria database"}, "values": {"mean_charges_e": {"Ba": 1.03, "Pt": -1.85, "Ag": -1.45}, "charges_of_unlike_sites_e": {"Ag1": -1.37, "Ag2": -1.49}, "mean_basin_volumes_Å3": {"Ba": 37.9, "Pt": 44.1, "Ag": 51.8}}, "ground_state": {"method": "r²SCAN", "program": "our DFT code", "energy_above_hull_meV_per_atom": 50, "magnetic_order": "none"}, "run_times": {"this_property": ["Our DFT code, r²SCAN single point with Bader charges (20 atoms, 120 k-points): 94 s on 16 vCPUs (Intel Xeon)."]}}